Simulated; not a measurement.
{"fragment": "cyclo[CCCHCHCH]", "formula": "C5H3", "covered_by": "Al*, 16 in the cell, or 13.8 a nm²", "face": "Al₃Sc(111)", "about": "Part of a network of reactions for the thermal atomic layer deposition of Al3Sc on itself. The slab was cut from the crystal at rev-vdW-DF2's lattice (a = 4.094 Å), and is 7.3 Å thick, with its lowest 50% of atoms held and Al and Sc outermost. In rev-vdW-DF2 it had the lowest surface energy of 9 endings of 5 low-index faces that aren't polar, each in its smallest cell, at chemical potentials midway between those of the film's equilibria with its two neighbouring solids. In rev-vdW-DF2's tests of this slab with Cl, CO and an adatom, a finer k-mesh than the energies' moved an energy of adsorption by up to 0.03 eV (2.3%), a wider cell (where the site was the same) by 0.04 eV (2.8%), and more held layers by 0.11 eV (7.6%), where the percentages are of those energies' mean size.", "method": "Plane-wave PAW DFT in our DFT code. rev-vdW-DF2 made the structures and vibrations, from starts that learned potentials proposed, and r²SCAN+rVV10, optB88-vdW and RPBE are single points on those structures. optB88-vdW is close kin to rev-vdW-DF2, so their agreement shows little. RPBE has no dispersion, so it binds large fragments too weakly, to the slab and to each other. A star marks what is adsorbed. Energies are electronic, with no zero-point energy unless they say so. PET-MAD ran with D3 dispersion. The slab is Al48Sc16, with its lowest 32 atoms held, in a cell of 1.16 nm² by 27.5 Å, with a dipole correction. Its k-mesh is 2×2 shifted for structures and 3×3 shifted for energies, which are extrapolated from a Gaussian smearing of 0.2 eV. Each energy had a search for lower electronic states. rev-vdW-DF2's also tested for a magnet, and the other methods have spin only where it found one. In a bond or a structure the slab's atoms are marked (s) and the layer's (l), and z is from the slab's highest atom under the layer alone. Atoms count as bonded within 1.22 times the sum of their covalent radii plus 0.1 Å, and hollows of different stacking aren't told apart. Wavenumbers are with the slab held still, so by the reduced mass the stretch of a bond to one of its atoms is too low, by up to about half where that atom is much the lighter. The layer is held still too, so the stretch of a heavy atom's bond to one of its light atoms can be several times too low. The layer serves as the surface. Its atoms stay near their places in the lowest arrangement found in which all touch the slab, and none of the slab's moves by over about 1.8 Å. Each energy is taken against that layer alone. Whatever the equation names is added to the whole layer. Whether such a layer would form, or last at a process's temperature, isn't tested here.", "the_layer_alone_in_rev-vdW-DF2": {"copies_by_their_bonds": {"Al to 2 Al and 1 Sc": 12, "Al to 3 Al": 4}, "contacts_of_bonding_length_between_copies": {"Al–Al": 48}}, "known_errors": ["Against 9 binding energies of H, O and small molecules on Ru, Rh and Ir, derived from measurements, the mean absolute error was 0.33 eV (29% of the mean size) in rev-vdW-DF2, 0.49 (43%) in r²SCAN+rVV10, 0.33 (29%) in optB88-vdW and 0.29 (25%) in RPBE. In rev-vdW-DF2, all of them were too strong. RPBE's error is mostly that of NH₃ and two alkanes, which it binds too weakly or not at all. In rev-vdW-DF2, 7 differences between them of over 0.2 eV (0.61 on average) were 25% off, and 100% had the right sign. So rev-vdW-DF2 missed our pass mark (0.2 eV and 25%, with differences under 50% off and 85% right in sign). Trends between faces are barely tested. No measured case had a halogen, a precursor or a large ligand, or was on Mo or a compound.", "That check is of clean faces. Among spectators only two values were checked, water's binding among O on Ru and CO's barrier to burning among O on Rh (with 0.44 of a layer, against the measured 0.5), and the mean absolute error was 0.18 eV (20% of the mean size) in rev-vdW-DF2, 0.33 (37%) in r²SCAN+rVV10, 0.18 (21%) in optB88-vdW and 0.27 (30%) in RPBE. These are too few for a pass.", "A lower arrangement may exist. A fragment that is no step's reactant has seldom had such a start.", "Of 161 random states and tops on covered faces, a search twice as long from another seed found one lower by over 0.1 eV for 29 (18%), by 1.12 eV at most, and only a higher one for 25. It found one for 1 of the 2 that had none.", "In 14 random cases with no spin in the narrower cells, VASP's r²SCAN+rVV10 gave the saddles' heights over their two ends within 0.008 eV of this program's on average (1.0% of their mean size), and 0.04 eV at worst."], "search": "The learned potential PET-MAD relaxed 112 starts, and then 96 changes to the lowest. Another learned potential relaxed the lowest again, with more starts. DFT relaxed 5 of the proposed structures.", "reaction": "5 CH4(g) → cyclo[CCCHCHCH]* + 8.5 H2(g)", "its_energy_eV": {"covered": {"rev-vdW-DF2": 5.72, "r²SCAN+rVV10": 6.51, "optB88-vdW": 5.53, "RPBE": 7.13, "range": "1.60 eV, 26% of their mean size (0.98 eV without RPBE)", "signs": "agree"}, "clean": {"rev-vdW-DF2": 5.21, "r²SCAN+rVV10": 6.0, "optB88-vdW": 5.13, "RPBE": 6.77}}, "rise_from_the_clean_face_eV": {"rev-vdW-DF2": 0.51, "r²SCAN+rVV10": 0.51, "optB88-vdW": 0.4, "RPBE": 0.36, "range": "0.15 eV, 34% of their mean size (0.11 eV without RPBE)", "signs": "agree"}, "in_rev-vdW-DF2": {"bonded": "C to 2 Al (×2); C to 1 Al (×3)", "bonded_on_the_clean_face": "C to 1 Al and 1 Sc (×2); C to 1 Sc (×3)", "bonds_to_the_slab_Å": {"C1–Al(l)": [2.0, 2.23], "C2–Al(l)": [2.0, 2.23], "C3–Al(l)": [2.28], "C5–Al(l)": [2.31], "C7–Al(l)": [2.28]}, "own_bonds_Å": {"C1–C2": 1.46, "C2–C3": 1.44, "C3–H4": 1.09, "C3–C5": 1.42, "C5–H6": 1.09, "C1–C7": 1.43, "C5–C7": 1.42, "C7–H8": 1.09}, "bader_charge_e": -2.29, "bader_charges_e": {"C1": -0.88, "C2": -0.88, "C3": -0.23, "H4": 0.04, "C5": -0.22, "H6": 0.05, "C7": -0.23, "H8": 0.04}, "work_function_eV": {"the_layer_alone": 4.29, "with_it": 3.93}, "wavenumbers_cm-1": "143 175 206 244 279 281 572 614 791 815 848 867 874 1023 1040 1108 1120 1175 1296 1353 1370 3097 3100 3126", "structure_Å": "C1 0.00 0.00 3.87; C2 0.72 -1.27 3.88; C3 1.62 -1.24 4.99; H4 2.32 -2.02 5.27; C5 1.49 0.01 5.66; H6 2.05 0.34 6.53; C7 0.48 0.76 4.98; H8 0.17 1.77 5.25; Al(l) 2.16 0.38 3.48; Al(l) -1.33 0.29 2.41; Al(l) 0.27 -2.57 2.42"}, "doubts": ["Some of these results are doubtful; see the notes after them."], "notes_on_the_results": {"doubts": ["cyclo[CCCHCHCH]* moves an atom of the slab or the layer by 1.08 Å, so it doesn't simply lie on the face as that was cut.", "In rev-vdW-DF2 1 of 5 starts of cyclo[CCCHCHCH]* didn't stay as they were. The lowest of those moved an atom of the surface by 1.8 Å, 0.00 eV above the given state."]}, "run_times": ["a search for a fragment's layers with the learned potential PET-MAD (84 atoms): 1,716 s on 16 vCPUs (AMD EPYC).", "anneals by molecular dynamics, and relaxations with a learned potential, and not DFT (80 atoms): 52 s on one shared H100.", "relaxations with a learned potential, and not DFT, 2 runs (80 to 88 atoms): 1 to 38 s each on one shared H100.", "rev-vdW-DF2 relaxation of a slab in our DFT code, 9 runs (80 to 88 atoms): 39 to 599 s each on 16 vCPUs (AMD EPYC, Intel Xeon).", "rev-vdW-DF2 single point on a slab in our DFT code, with a search for lower electronic states, 5 runs (80 to 88 atoms): 17 to 625 s each on 16 vCPUs (AMD EPYC, Intel Xeon).", "a search for a fragment's poses with the learned potential PET-MAD (88 atoms): 662 s on 16 vCPUs (AMD EPYC).", "r²SCAN+rVV10 single point on a slab in our DFT code, with a search for lower electronic states, 2 runs (80 to 88 atoms): 98 to 192 s each on 16 vCPUs (AMD EPYC, Intel Xeon).", "optB88-vdW single point on a slab in our DFT code, with a search for lower electronic states, 2 runs (80 to 88 atoms): 52 to 61 s each on 16 vCPUs (AMD EPYC, Intel Xeon).", "RPBE single point on a slab in our DFT code, with a search for lower electronic states, 2 runs (80 to 88 atoms): 34 to 43 s each on 16 vCPUs (Intel Xeon).", "rev-vdW-DF2 force constants of an adsorbate by finite differences in our DFT code, 2 runs (88 atoms): 328 to 799 s each on 16 vCPUs (AMD EPYC, Intel Xeon)."]}